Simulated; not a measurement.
{"formula": "Li4CuNi3O8", "space_group": "C2/m", "property": "magnetic ground state among collinear orders", "method": {"name": "r²SCAN+U (U = 3 eV on Cu and 2.4 eV on Ni)", "program": "dft", "known_error": "On oxides and halides with a U in our tests, it told rightly whether a magnet has a net moment or is an antiferromagnet in 158 of 184, missed measured ordered moments by 0.3 μB on average, and gave an order to 10 of 11 that really have none. Its competing phases and elements may have used any of our builds. Put on one zero, their energies agreed within 0.13 meV per atom in nine of ten, but about one magnetic run in fifty ended in another state."}, "notes": ["The moments are spins alone, and a site's is that within a sphere whose radius is about 0.4 of its atom's shortest bond.", "A label such as Ni1 counts that element's sites, in the structure's order.", "In our tests on oxides, the gap in r²SCAN with a U missed measured ones by 0.5 eV on average, and was about as often too wide as too narrow."], "caution": "Some of these results are doubtful; see the notes after them.", "structure": {"cell": {"a": 10.363, "b": 5.507, "c": 5.653, "beta": 122.24}, "sites": [["Li", "2a", 0, 0, 0], ["Li", "2b", 0, 0.5, 0], ["Li", "4f", 0.25, 0.25, 0.5], ["Cu", "2c", 0, 0, 0.5], ["Ni", "2d", 0, 0.5, 0.5], ["Ni", "4e", 0.25, 0.25, 0], ["O", "4i", 0.2544, 0, 0.2356], ["O", "4i", 0.2733, 0, 0.7995], ["O", "8j", 0.0044, 0.2447, 0.7276]], "relaxed_in": "r²SCAN+U (U = 3 eV on Cu and 2.4 eV on Ni)", "starting_structure": "a calculated one from the Materials Project"}, "values": {"magnetic_order": "ferrimagnetic", "kind_of_order_is_decided_in_this_method": true, "net_moment_μB_per_formula_unit": 1.0, "magnetisation_T": 0.085, "site_moments_μB": {"Ni1": -0.96, "Ni2": 0.97, "O1": -0.14, "O2": -0.09, "O3": 0.11}, "list_of_orders": [{"order": "the ground state's order (spins opposed in none of the Ni2–Ni2 pairs at 2.75 Å, all of the Ni1–Ni2 pairs at 2.96 Å, all at 4.94 Å and none of the Ni2–Ni2 pairs at 5.18 Å)", "energy_meV_per_magnetic_atom": -3.1}, {"order": "spins opposed in none of the Ni2–Ni2 pairs at 2.75 Å, all of the Ni1–Ni2 pairs at 2.96 Å, none at 4.94 Å and all of the Ni2–Ni2 pairs at 5.18 Å", "energy_meV_per_magnetic_atom": -1.3}, {"order": "spins opposed in none of the Ni2–Ni2 pairs at 2.75 Å, half of the Ni1–Ni2 pairs at 2.96 Å, half at 4.94 Å and none of the Ni2–Ni2 pairs at 5.18 Å", "energy_meV_per_magnetic_atom": -1.1}, {"order": "parallel spins", "energy_meV_per_magnetic_atom": 0}, {"order": "spins opposed in all of the Ni2–Ni2 pairs at 2.75 Å, half of the Ni1–Ni2 pairs at 2.96 Å, half at 4.94 Å and all of the Ni2–Ni2 pairs at 5.18 Å", "energy_meV_per_magnetic_atom": 0.7}]}, "ground_state": {"method": "r²SCAN+U", "program": "dft", "energy_above_hull_meV_per_atom": 37}, "notes_on_the_results": {"notes": ["By their coarse meshes of k-points, the list's energies can be several meV off.", "Spins are parallel out to 2.75 Å, and opposed in all of the Ni1–Ni2 pairs at 2.96 Å.", "This is the lowest state found from 11 collinear starts. The list's distances and energies, per Ni, are from rougher runs with fewer k-points, on the structure relaxed from parallel spins. With the full k-points, and relaxed only where that promised a gain, this state lies 3.1 meV per Ni below parallel spins. Relaxing this order promised next to no gain, so its structure is the one to which the parallel start relaxed. The list leaves out further states, from +0.3 up.", "The electrons with a U may settle in several states, and this is the lowest that a search found in this cell."]}}